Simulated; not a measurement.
{"formula": "Te2Se", "space_group": "R3m", "property": "lattice thermal conductivity", "of": {"temperature_K": 300}, "method": {"name": "the phonons' Boltzmann equation with three-phonon, four-phonon and isotope scattering, and wave-like tunnelling between branches, on forces from r²SCAN+rVV10", "program": "The DFT code, phono3py 4.13 and FourPhonon 1.3, with our own scripts for the force constants", "known_error": "In our tests near 300 K, some in PBEsol, crystals that were too anharmonic for this method or had imaginary modes came out at 0.3 to 4 times the measured value."}, "notes": ["Te and Se are ordered here on sites with like surroundings, over which a real sample may mix them at random. The conductivity is the ordered model's. Scattering by disorder is left out, so the disordered alloy's may be several times lower, above all where it mixes unlike masses.", "An element's sites are numbered in the order in which the structure lists them.", "Wavevectors q are in the reciprocal axes of the conventional cell.", "The values leave out spin–orbit coupling.", "The remaining notes are on the crystal's structure and ground state.", "Without spin–orbit coupling, a narrow gap in r²SCAN+rVV10 of a compound of Sb, Te, Hg or Tl can be too wide as well as too narrow.", "With spin–orbit coupling a gap in r²SCAN+rVV10 is usually too narrow, so it needn't be nearer the real one than the gap without."], "caution": "Some of these results are doubtful; see the notes after them.", "structure": {"cell": {"a": 4.064, "c": 19.471}, "sites": [["Te", "3a", 0, 0, 0], ["Te", "3a", 0, 0, 0.237], ["Se", "3a", 0, 0, 0.4878]], "relaxed_in": "r²SCAN+rVV10", "starting_structure": "a calculated one from the Open Quantum Materials Database"}, "values": {"conductivity_W_per_m_K": null}, "ground_state": {"method": "r²SCAN+rVV10", "program": "dft", "energy_above_hull_meV_per_atom": 61, "magnetic_order": "none"}, "notes_on_the_results": {"notes": ["The conductivity isn't settled, since at 300 K the calculated widths of its phonons are on average 8.2% of their frequencies, and we trust this perturbation theory only up to 8%. The fitted force constants give no imaginary phonon.", "The solution itself came to 2.03 W/(m K), as a mean over directions. That and the figures below may be far off, and count as no values. In our tests, crystals that were too anharmonic mostly came out at 0.4 to 0.9 times their measured conductivities, but CuI at 4 times. The force constants were fitted to the forces in 128 randomly displaced supercells, with Born charges found by perturbation theory with r²SCAN.", "By direction, the solution came to 2.59 W/(m K) in the plane of a and b, and 0.90 along c. Across weak bonds the value is the least sure: in three layered crystals, other random supercells moved it by 11 to 24%, and the ratio of the best direction to the worst by up to 37%.", "The heat capacity is 1.31 MJ/(m³ K). In displacements as large as classical thermal motion's, the cubic forces are 19% of the harmonic ones. The strongest bonds set that figure, which says little of a loosely held atom. Over all the modes, most of which carry little heat, the phonons' widths are on average 8.2% of their frequencies. Four-phonon collisions make 13% of the scattering of those that carry the heat.", "Half of the heat is carried by phonons below 32 cm⁻¹, and nine tenths below 97, in a spectrum that reaches 204. Half is carried by free paths of over 24 nm, in modes that hold 2.4% of the heat capacity. Half is carried by phonons that are faster than 1.6 km/s, and half by those that live longer than 13 ps. These medians follow whichever modes still carry the heat, so more scattering can raise them. Those figures are of the mean over directions. In the worst one, half of the heat is carried by modes that hold 0.24% of the heat capacity, and the carriers' velocities have a median component that way of 1.2 km/s, and their lifetimes a median of 34 ps. In the best, those are 1.6%, 1.4 km/s and 11 ps.", "By frequency, in steps of 20 cm⁻¹ from zero, the shares of the heat are 27, 37, 18, 4, 4, 2 and 2%, with 4% above 140. By branch, counted from the lowest at each wavevector, the first 6 carry 31, 27, 26, 3, 5 and 0%, and the other 3 together 7%.", "These are the 8 modes with the largest shares of the heat on this mesh of 5,415 wavevectors, each with its number of equivalent wavevectors, its frequency, speed and lifetime, and their joint share: branch 2 at q = (1/19, 0, 0), ×6, 9 cm⁻¹, 1.8 km/s, 120 ps, 2.2%; branch 3 at q = (1/19, 0, 0), ×6, 17 cm⁻¹, 3.2 km/s, 34 ps, 2.0%; branch 3 at q = (0, 1/19, 1/5), ×6, 18 cm⁻¹, 3.1 km/s, 36 ps, 1.5%; branch 3 at q = (1/19, 0, 1/5), ×6, 17 cm⁻¹, 3.0 km/s, 36 ps, 1.4%; branch 2 at q = (0, 1/19, 1/5), ×6, 9 cm⁻¹, 1.7 km/s, 110 ps, 1.4%; branch 1 at q = (0, 1/19, 1/5), ×6, 8 cm⁻¹, 1.7 km/s, 100 ps, 1.2%; branch 2 at q = (1/19, 0, 1/5), ×6, 11 cm⁻¹, 1.8 km/s, 90 ps, 1.2%; branch 1 at q = (1/19, 0, 1/5), ×6, 8 cm⁻¹, 1.6 km/s, 88 ps, 1.0%. The modes nearest Γ also stand for the longer waves that the mesh misses, so their shares, and those of the lowest frequencies, depend on the mesh.", "It would be 15% higher without four-phonon scattering, the same with one isotope of each element, and 3% lower by relaxation times, which treat every collision as resisting the flow. Tunnelling between modes gives 8% of it, or 0.15 W/(m K), which is left out of the shares of the heat above. Our own correction for the longest sound waves, which phono3py's mesh samples poorly, gives 6% of the conductivity. In grains of 100 nm, whose walls scatter every phonon, it is 1.55 W/(m K), or 76% as much. That includes 0.15 W/(m K) of tunnelling, which was calculated again with the walls' scattering added to the modes' widths. Of the heat in those grains, tunnelling aside, half is carried below 36 cm⁻¹ and nine tenths below 110, and the lowest three branches carry 80%. With tunnelling, the conductivity within such a grain is 2.03 W/(m K) along a, 2.03 along b and 0.59 along c. Tunnelling isn't calculated again for the mean values without four-phonon scattering and with one isotope of each element, but is held at 0.15 W/(m K).", "By the fitted force constants, the lowest optical mode at Γ is 76 cm⁻¹, moving the atoms mostly perpendicular to c, with 65% of its kinetic energy on Te (57% on Te2) and 35% on Se; and the lowest mode of the waves that double the cell, at q = (0, 0, 3/2), is 17 cm⁻¹, moving the atoms mostly perpendicular to c, with 77% of its kinetic energy on Te (39% on Te1 and 38% on Te2) and 23% on Se. Under 40 cm⁻¹ the fit can be off by tens of cm⁻¹, and can hide a weak instability. A mode can be low because its atoms are heavy, so these shares needn't show which atom is held most loosely.", "At 300 K its phonons are strongly damped. Heat then also shifts their frequencies, which is left out, and can change the value by a third or more.", "A separate calculation of its harmonic spectrum, by frozen waves, found no imaginary mode at its own wavevectors.", "The remaining notes are on the crystal's structure and ground state.", "The crystal lies 61 meV per atom above another structure of this formula, one from our own calculations in space group C2, whose strongest bonds, judged by their lengths, form chains."]}, "run_times": {"this_property": ["Drawing of randomly displaced supercells: 1 s on 4 vCPUs (Intel Xeon).", "r²SCAN+rVV10 single point, 76 runs: from 13 s (18 atoms, 2×2×2 k-mesh) to 32 s (27 atoms, 2×2×2 k-mesh) on 4 vCPUs (AMD EPYC), summing to 29 min.", "r²SCAN+rVV10 single point, 56 runs: from 9 s (24 atoms, 12 k-points) to 24 s (30 atoms, 3×3×3 k-mesh) on 16 vCPUs (AMD EPYC), summing to 12 min.", "r²SCAN DFPT permittivity and Born charges with their ground state (3 atoms, 256 k-points, 2,048-point k-mesh for the density and further k-points of its own for the field's response): 2.5 min on 4 vCPUs (AMD EPYC).", "phono3py and FourPhonon, phonon Boltzmann transport with three-phonon scattering and randomly sampled four-phonon processes, after a fit of force constants to given forces (3 atoms, 5,415 three-phonon q-points): 4.5 min on 16 vCPUs (AMD EPYC).", "Together these used 6.4 vCPU-hours."]}}